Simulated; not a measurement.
{"formula": "FrCuO", "space_group": "Cmcm", "property": "relaxed structure and formation energy", "method": {"name": "r²SCAN+rVV10", "program": "dft", "known_error": "On compounds with a large volume per atom in our tests, it missed measured formation enthalpies by 0.06 eV per atom and volumes by 1.7% on average."}, "notes": ["A learned potential took the relaxation's first steps, and DFT finished it. No distortion of lower symmetry was looked for, except any that an order of spins or orbitals brings, so the crystal may be unstable against one.", "The values with spin–orbit coupling rest on a further run, with no atom moved. All the others leave it out.", "The hull is built from a list of measured and predicted phases of these elements, in the same method. Most of those were relaxed by a learned potential and then loosely by DFT, which in a few left the potential's cell as it was.", "The formation energy is relative to bcc Fr (a calculated form, as the solid has never been made), fcc Cu and O₂ molecules.", "Nearly all the compounds of Fr from which the hull is built are copies of like elements' compounds, so a missing competing phase is likelier than usual.", "r²SCAN binds monovalent Cu in oxides too weakly against divalent Cu and the metal, by about 0.1 eV for each Cu atom in our test against measurement. So it makes Cu₂O unstable against CuO and Cu, though the real one is stable.", "Francium has no stable isotope, so this crystal is radioactive.", "r²SCAN+rVV10 puts Cu's and Ag's filled d levels too high, so such a compound's gap is typically 0.8 to 1.5 eV too narrow, and can close."], "structure": {"cell": {"a": 6.145, "b": 10.33, "c": 4.941}, "sites": [["Fr", "4c", 0, 0.3207, 0.25], ["Cu", "4a", 0, 0, 0], ["O", "4c", 0, 0.8715, 0.25]], "relaxed_in": "r²SCAN+rVV10", "before_relaxation": {"source": "a guess, made by putting other elements into another crystal's structure, with its cell estimated from like compounds, by learned potentials and a fit to DFT's volumes", "space_group": "Cmcm", "cell": {"a": 6.067, "b": 10.613, "c": 5.104}, "sites": [["Fr", "4c", 0, 0.3116, 0.25], ["Cu", "4a", 0, 0, 0], ["O", "4c", 0, 0.8744, 0.25]]}}, "values": {"formation_energy_eV_per_atom": -1.043, "energy_above_hull_meV_per_atom": 0, "band_gap_eV": 0.97, "gap_is_direct": false, "least_direct_gap_eV": 0.99, "density_g_per_cm3": 6.41, "volume_Å3_per_atom": 26.14, "magnetic_order": "none", "formation_energy_with_spin_orbit_eV_per_atom": -1.049, "band_gap_with_spin_orbit_eV": 0.98, "least_direct_gap_with_spin_orbit_eV": 0.99, "dimensions_of_bonding": 3, "is_polar": false, "nearest_neighbours_Å": {"Cu–O": 1.81, "Fr–O": 3.12}, "neighbours": {"Fr": "4 O (2 at 3.12 and 2 at 3.17 Å) [FrO₄, with angles of 96, 102 and 161°]", "Cu": "2 O at 1.81 Å (180° apart) and 2 Cu at 2.47 Å", "O": "2 Cu at 1.81 Å (86° apart) and 4 Fr (2 at 3.12 and 2 at 3.17 Å) [OCu₂Fr₄ octahedron, angles 84 to 102°]"}, "shortest_distances_of_other_pairs_Å": {"Fr–Cu": 3.54}, "lowest_mixture_of_other_formulas": [{"formula": "Fr3Cu5O4", "space_group": "P2_1/c", "share_of_atoms": 0.667, "formation_energy_eV_per_atom": -0.922, "structure_is_by_analogy": true}, {"formula": "Fr3CuO2", "space_group": "P2_1/c", "share_of_atoms": 0.333, "formation_energy_eV_per_atom": -1.114, "structure_is_by_analogy": true}], "energy_above_that_mixture_meV_per_atom": -57}, "notes_on_the_results": {"notes": ["Another structure of this formula, one built by analogy with a form of RbCuO, in space group I4/mmm, lies 3 meV per atom above the crystal, which counts as a tie, and its volume is about 4% smaller.", "The relaxed crystal is itself among the listed phases, one built by analogy with a form of CsCuO.", "No moments survive from a start with parallel spins.", "The band gap is indirect, from Γ to a point near k = (0, 0.23, 0). At their nearest, the two edges' k-points lie 0.14 Å⁻¹ apart. The least direct gap lies at a point near k = (0, 0.22, 0). Here k is in the reciprocal axes of the conventional cell."]}, "run_times": {"relaxation_and_ground_state": ["The learned potential PET-MAD, first guess at the structure, which DFT may not use (6 atoms): 12 s on 4 vCPUs (AMD EPYC).", "r²SCAN+rVV10 single point, 3 runs (6 atoms): from 8 s (48 k-points) to 59 s (75 k-points, spin-polarised) on 4 vCPUs, summing to 1.8 min.", "r²SCAN+rVV10 relaxation (6 atoms, 75 k-points, 7 steps): 2.2 min on 4 vCPUs (Intel Xeon).", "r²SCAN+rVV10 single point with band energies, 4 runs (6 atoms, 72 k-points): from 11 s (bands at 32 k-points) to 60 s (bands at 85 k-points) on 4 vCPUs, summing to 2.3 min.", "r²SCAN+rVV10+SOC single point with band energies (6 atoms, 48 k-points, bands at 12 k-points): 1.7 min on 4 vCPUs (Intel Xeon).", "Together these used 33 vCPU-minutes."]}}